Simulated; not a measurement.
{"formula": "Bi2(SO4)3", "space_group": "C2/c", "property": "Seebeck coefficient against doping and temperature", "of": {"carriers": "holes"}, "method": {"name": "Boltzmann equation at a constant relaxation time, on HSE06's bands with spin–orbit coupling, as our own script fitted them to its levels and r²SCAN's", "program": "The DFT code and BoltzTraP2 26.3.1", "known_error": "In our only tests with gaps over 1 eV in r²SCAN, on three oxides and TiCoSb, whose gaps reach 2.2 eV, it fell short of all 14 measured coefficients, typically by a third. Our checks add no k-points between the lines that a note describes, so a value can occasionally be off by several times what they show, above all where many bands cross near an edge, as in a supercell."}, "notes": ["Each mass is that of one parabolic band with as many holes and the same conductivity or Seebeck coefficient.", "The values without an axis are for grains of all orientations side by side. In so low a symmetry the axes are the conductivity's principal ones, which are found anew at each doping and temperature.", "While one sign of carrier conducts, the coefficient depends on how the relaxation time changes with energy, and not on its length. The second set of values has scattering in proportion to the density of states, which in doped crystals missed measurements by more, nearly always falling short, and sometimes had the wrong sign.", "Doping only moves the Fermi level in the static crystal's bands, which is crude at 10²¹ per cm³. Phonon drag and polarons are left out, and whether the crystal can be so doped or so heated isn't calculated.", "The remaining notes are on the crystal's structure and ground state.", "With spin–orbit coupling a gap in r²SCAN is usually too narrow, so it needn't be nearer the real one than the gap without."], "caution": "Some of these results are doubtful; see the notes after them.", "structure": {"cell": {"a": 17.425, "b": 6.807, "c": 8.354, "beta": 101.54}, "sites": [["Bi", "8f", 0.1498, 0.1051, 0.0526], ["S", "4e", 0, 0.9294, 0.25], ["S", "8f", 0.189, 0.4088, 0.6937], ["O", "8f", 0.0214, 0.1907, 0.8993], ["O", "8f", 0.0694, 0.0558, 0.2439], ["O", "8f", 0.1424, 0.409, 0.1659], ["O", "8f", 0.1516, 0.2544, 0.5847], ["O", "8f", 0.1982, 0.3521, 0.8697], ["O", "8f", 0.2286, 0.056, 0.3262]], "relaxed_in": "r²SCAN", "starting_structure": "a calculated one from the Materials Project"}, "values": {"net_doping_per_cm3": [1e+18, 1e+19, 1e+20, 1e+21], "seebeck_coefficient_microvolt_per_K": {"300 K": [736, 538, 340, 146], "600 K": [786, 588, 389, 189], "900 K": [813, 614, 416, 216]}, "seebeck_coefficient_with_scattering_by_density_of_states_microvolt_per_K": {"300 K": [692, 494, 299, 124], "600 K": [770, 572, 374, 179], "900 K": [803, 604, 406, 208]}, "seebeck_coefficient_by_axis_microvolt_per_K": {"best conducting": {"300 K": [748, 550, 352, 158], "600 K": [796, 598, 399, 199], "900 K": [818, 620, 421, 220]}, "second": {"300 K": [728, 529, 330, 130], "600 K": [773, 574, 376, 175], "900 K": [804, 606, 407, 208]}, "third": {"300 K": [714, 516, 320, 139], "600 K": [776, 578, 380, 181], "900 K": [811, 613, 414, 216]}}, "conductivity_over_relaxation_time_1e18_per_ohm_m_s": {"300 K": [0.0079, 0.079, 0.78, 7.0], "600 K": [0.0055, 0.055, 0.55, 5.0], "900 K": [0.0042, 0.042, 0.41, 3.8]}, "conductivity_over_relaxation_time_by_axis_1e18_per_ohm_m_s": {"best conducting": {"300 K": [0.012, 0.12, 1.2, 11], "600 K": [0.0091, 0.091, 0.91, 8.5], "900 K": [0.0071, 0.071, 0.71, 6.7]}, "second": {"300 K": [0.0091, 0.09, 0.89, 7.7], "600 K": [0.0057, 0.057, 0.56, 5.0], "900 K": [0.0041, 0.041, 0.4, 3.7]}, "third": {"300 K": [0.0028, 0.028, 0.27, 2.2], "600 K": [0.0017, 0.017, 0.17, 1.5], "900 K": [0.0013, 0.013, 0.13, 1.2]}}, "fermi_level_below_the_valence_band_top_eV": {"300 K": [-0.16, -0.1, -0.04, 0.03], "600 K": [-0.38, -0.26, -0.14, -0.01], "900 K": [-0.61, -0.43, -0.25, -0.06]}, "conductivity_mass_in_electron_masses": {"300 K": [3.5, 3.6, 3.6, 4.0], "600 K": [5.1, 5.1, 5.1, 5.6], "900 K": [6.8, 6.8, 6.8, 7.4]}, "seebeck_mass_in_electron_masses": {"300 K": [6.6, 6.6, 6.5, 5.9], "600 K": [4.8, 4.8, 4.8, 4.4], "900 K": [4.0, 4.0, 3.9, 3.7]}, "highest_power_factor_over_relaxation_time_1e10_W_per_m_K2_s": {"300 K": 16, "600 K": 18, "900 K": 18}, "doping_at_that_power_factor_per_cm3": {"300 K": 6e+20, "600 K": 1e+21, "900 K": 1e+21}, "seebeck_coefficient_at_that_power_factor_microvolt_per_K": {"300 K": 184, "600 K": 192, "900 K": 216}, "gap_of_these_bands_eV": 4.87}, "ground_state": {"method": "r²SCAN", "program": "dft", "energy_above_hull_meV_per_atom": 0, "magnetic_order": "none"}, "notes_on_the_results": {"notes": ["The bands are r²SCAN's, corrected by a fit to HSE06's own levels at 34 k-points. Near the edges the fit misses a point that is left out of it by about 7 meV, on average.", "The bands have a gap of 4.87 eV, against a gap of 3.91 eV in r²SCAN with spin–orbit coupling.", "Within 0.3 eV of their top, the valence bands have maxima at a point near k = (0.02, 0.32, 0) (2 valleys). Here k is in the reciprocal axes of the conventional cell. Valleys with a barrier of under 15 meV between them count as one. Where two bands cross, the interpolation can make the crossing look like a valley.", "The sums count the calculated bands' states within 1.2 eV of the band edges, with BoltzTraP2's limit on the Fermi function's argument (fd._FD_XMAX) set to 60. For the second set, our script finds the mean squared velocity at each energy in bins of 0.005 meV, on up to eight randomly shifted k-meshes.", "BoltzTraP2 interpolated the bands from 865 k-points that symmetry leaves distinct, and misses further points near the edges by about 2 meV. The crystal's lattice planes lie up to 8.5 Å apart, so each k-point near a band edge was put on a line of 16 across the zone, at right angles to those planes. As a check, the sums were repeated with lines of half as many, and with a Fourier series that is smoother from one line to the next, each time with other random shifts. That changes the given tables of Seebeck coefficients and conductivities by 2% or less, with a coefficient's size taken as at least 86 μV/K and at most 500.", "The highest power factor is sought among the dopings of 10¹⁷ to 10²¹ per cm³ that give the coefficient the carriers' own sign, and leave the Fermi level within 0.5 eV of the gap. At 900 K it is still rising at one of those limits.", "The remaining notes are on the crystal's structure and ground state.", "Learned potentials relaxed some other structures of this formula and put them higher, and DFT didn't calculate them, so one may still be lower.", "Without spin–orbit coupling, a wide gap in r²SCAN of an oxide of Bi is typically within about 10% of the measured edge of absorption."]}, "run_times": {"this_property": ["r²SCAN+SOC single point with band energies, 19 runs (34 atoms, 30 k-points): from 28 s (bands at 4 k-points) to 9.8 min (bands at 59 k-points) on 16 vCPUs, summing to 49 min.", "Gaussian-process model of a hybrid's correction to the bands, 3 runs: 1 to 2 s each on 4 vCPUs (AMD EPYC), summing to 5 s.", "HSE06+SOC single point with band energies, 5 runs (34 atoms, 9 k-points, bands at 6 k-points, light settings): 2.1 to 2.7 min each on 32 vCPUs (AMD EPYC), summing to 12 min.", "BoltzTraP2, band interpolation and Boltzmann transport, 3 runs (34 atoms, 22 bands): from 21 s to 24 s (both of those: 865 irreducible k-points) on 4 vCPUs (AMD EPYC), summing to 67 s.", "BoltzTraP2, band interpolation and search for valleys (34 atoms, 22 bands, 158 irreducible k-points): 2 s on 4 vCPUs (AMD EPYC).", "Together these used 20 vCPU-hours."]}}